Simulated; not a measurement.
{"material": "amorphous Si₅₆C₂₆H₁₃N₅ at 2.048 g/cm³", "family": "covalent amorphous films", "design": {"base": "Si", "second": "H", "second_percent": 13, "third": "N", "third_percent": 5, "fourth": "C", "fourth_percent": 26, "packing": 84}, "nominal_atomic_percent": {"C": 26.0, "H": 13.0, "N": 5.0, "Si": 56.0}, "method": "One cell of this glass, which learned potentials quenched from the melt and DFT then relaxed. One cell's values scatter about the glass's. Springs hindered gas molecules from forming while it was hot, and where there is Si they also hinder any O from bonding to C or H. The density is an input. So fast a quench leaves far more dangling bonds than a real film has, and the composition may really crystallise or unmix. VASP then calculated the cells in r²SCAN+rVV10 at one k-point, without spin. A cell counts as relaxed if no force is over 0.15 eV/Å. A learned potential proposes how the ions follow a strain or a field, and directions in which it slides are pinned. That can leave one cell's modulus a fifth too high. The moduli are Voigt's averages, an upper bound. Neighbours are counted within 0.4 Å of the sum of their covalent radii but not across four-membered rings, and their means are over the atoms other than hydrogen. The mean bond length averages each kind of bond's median, and leaves out bonds to hydrogen. The formation energy is from the elements' crystals and molecules, whose runs had their own cutoff and k-meshes, with no correction. The electrons' responses are plain r²SCAN's. The spectrum is of independent electrons on a finer mesh, with the empty bands raised by HSE06's shift. The index is at 633 nm, from ε∞ in a finite field, with that spectrum's dispersion. A defect's absorption can pull a cell's index below √ε∞.", "check_against_measurements": {"summary": "Against measurements on deposited films, at their measured densities, this method's mean error, and its root-mean-square error in a change, were: Young's modulus 15% high and 31% (9 cases, and 4 with no value); index 31% high and 76% (10 cases, and 7 with no value); dielectric constant κ 4% low and 23% (13 cases, and 1 with no value). Over amorphous materials of all sorts, they were 1% high and 2% for 50 bond lengths, and 1% high and 13% for 53 coordination numbers. The index did no better than predicting no change. No formation energy or thermal conductivity was compared.", "properties": {"Young's modulus": {"bar": "missed, with an error in a change of 31%, against a bar of 22% and 143% for predicting no change", "least_change_taken_as_resolved": "37%"}, "dielectric constant κ": {"bar": "missed, with an error in a change of 23%, against a bar of 15% and 40% for predicting no change", "least_change_taken_as_resolved": "27%"}, "mean bond length": {"bar": "missed, with an error in a change of 2.7% among films, against a bar of 2% and 22% for predicting no change", "least_change_taken_as_resolved": "4%"}, "mean coordination number": {"bar": "missed, with an error in a change of 13% (15% among films), against a bar of 10% and 69% for predicting no change", "least_change_taken_as_resolved": "17%"}}, "failed": {"refractive index": "an error in a change of 76%, against a bar of 3.5% and 18% for predicting no change"}}, "atoms_in_the_cell": {"C": 29, "H": 15, "N": 5, "Si": 63}, "density_g_per_cm3": 2.048, "youngs_modulus_gpa": 94.231, "mean_coordination": 3.742, "mean_bond_length_angstrom": 2.022, "formation_energy_ev_per_atom": 0.182, "pressure_gpa": -2.855, "bulk_modulus_gpa": 48.656, "shear_modulus_gpa": 40.023, "failures": [], "structure_from_the_learned_potential": {"cubic_cell_side_angstrom": 12.133, "positions_angstrom": {"C": [[10.526, 3.288, 0.936], [2.578, 5.577, 0.808], [5.6, 6.856, 1.254], [1.009, 4.094, 3.325], [6.747, 5.263, 3.803], [5.42, 2.438, 4.304], [6.805, 0.061, 0.465], [7.772, 2.607, 12.122], [9.659, 0.355, 1.444], [8.009, 2.553, 2.776], [8.797, 7.327, 2.214], [9.822, 4.879, 3.642], [3.764, 5.938, 3.426], [2.764, 1.667, 3.994], [7.75, 1.015, 9.66], [7.302, 9.131, 0.569], [8.114, 3.173, 5.626], [4.472, 6.049, 6.358], [0.009, 0.847, 11.785], [2.433, 2.577, 0.849], [5.909, 4.877, 10.968], [4.979, 2.021, 11.181], [4.548, 10.072, 1.774], [0.379, 1.03, 2.448], [2.441, 0.954, 10.216], [5.323, 3.853, 1.522], [5.176, 3.738, 8.602], [3.669, 2.78, 6.718], [5.018, 0.379, 8.54]], "H": [[9.451, 4.251, 10.653], [4.81, 11.83, 4.092], [11.651, 4.367, 5.642], [2.733, 4.987, 8.07], [2.19, 6.788, 10.433], [5.073, 10.994, 6.25], [11.392, 7.121, 2.98], [9.858, 7.423, 4.764], [8.463, 5.89, 5.907], [2.349, 12.012, 0.59], [0.676, 7.401, 0.054], [4.505, 7.106, 10.845], [5.646, 7.624, 4.522], [2.87, 8.297, 0.081], [8.729, 0.633, 4.649]], "N": [[4.47, 11.322, 11.313], [8.048, 5.077, 1.154], [2.759, 3.858, 10.426], [10.667, 2.281, 4.265], [4.535, 0.91, 1.775]], "Si": [[0.845, 11.199, 2.244], [5.747, 6.618, 11.493], [5.236, 6.194, 4.592], [11.572, 4.85, 0.52], [2.101, 7.077, 11.882], [1.337, 11.996, 9.144], [8.91, 2.09, 4.404], [4.559, 3.653, 10.339], [8.63, 9.117, 1.811], [6.324, 5.147, 9.081], [9.768, 11.461, 11.96], [1.77, 2.595, 9.587], [4.279, 5.535, 1.699], [8.003, 1.289, 1.361], [6.546, 2.415, 5.795], [3.97, 4.526, 7.403], [5.498, 8.763, 0.927], [2.485, 4.815, 4.372], [1.965, 4.117, 11.985], [2.991, 9.747, 2.565], [6.767, 4.084, 0.282], [5.136, 6.958, 7.921], [9.242, 6.405, 0.518], [9.45, 2.998, 11.478], [0.622, 10.007, 9.978], [1.975, 2.327, 7.231], [6.777, 1.427, 11.187], [7.701, 7.905, 11.26], [4.811, 9.652, 10.796], [11.364, 3.917, 4.256], [9.177, 3.9, 2.131], [11.766, 8.616, 8.344], [1.106, 5.606, 2.114], [5.055, 11.633, 0.868], [1.677, 2.378, 2.607], [9.503, 1.016, 10.228], [9.647, 10.964, 2.649], [12.041, 11.039, 12.03], [10.044, 6.742, 3.463], [4.232, 11.113, 7.472], [6.79, 11.92, 8.86], [11.722, 0.891, 4.135], [1.996, 11.618, 6.918], [11.493, 10.676, 4.12], [8.289, 4.827, 4.899], [3.934, 8.975, 8.56], [1.846, 8.259, 7.451], [1.828, 1.066, 11.992], [7.187, 6.293, 2.245], [0.399, 9.935, 6.446], [11.198, 1.464, 1.174], [11.792, 1.313, 9.963], [4.427, 0.983, 3.497], [7.013, 9.757, 9.785], [2.509, 7.415, 3.504], [5.168, 2.118, 7.651], [2.643, 6.725, 5.847], [4.215, 0.567, 10.28], [3.723, 2.961, 4.915], [7.611, 10.726, 11.8], [6.343, 3.496, 3.114], [4.33, 2.362, 0.836], [1.537, 1.137, 5.303]]}}, "structure_relaxed_by_dft": {"cubic_cell_side_angstrom": 12.133, "positions_angstrom": {"C": [[10.531, 3.284, 0.904], [2.604, 5.621, 0.842], [5.62, 6.853, 1.27], [1.005, 4.086, 3.34], [6.774, 5.229, 3.795], [5.445, 2.423, 4.322], [6.825, 0.058, 0.42], [7.782, 2.598, 12.104], [9.689, 0.306, 1.387], [8.016, 2.525, 2.75], [8.804, 7.313, 2.202], [9.823, 4.854, 3.62], [3.785, 5.873, 3.461], [2.769, 1.671, 3.941], [7.739, 1.035, 9.595], [7.343, 9.145, 0.55], [8.141, 3.145, 5.661], [4.558, 5.979, 6.366], [0.005, 0.892, 11.714], [2.446, 2.603, 0.83], [5.937, 4.871, 10.955], [4.972, 2.029, 11.19], [4.588, 10.081, 1.787], [0.381, 1.048, 2.387], [2.432, 1.019, 10.157], [5.331, 3.853, 1.514], [5.198, 3.675, 8.607], [3.683, 2.673, 6.735], [5.024, 0.34, 8.584]], "H": [[9.461, 4.256, 10.63], [4.809, 11.819, 4.125], [11.642, 4.352, 5.648], [2.764, 4.984, 8.043], [2.222, 6.889, 10.481], [4.958, 10.416, 6.695], [11.407, 7.108, 3.016], [9.834, 7.384, 4.771], [8.507, 5.876, 5.896], [2.343, 12.055, 0.551], [0.672, 7.415, 0.108], [4.475, 7.075, 10.869], [5.67, 7.59, 4.503], [2.859, 8.346, 0.187], [8.704, 0.61, 4.644]], "N": [[4.456, 11.338, 11.338], [8.063, 5.061, 1.137], [2.779, 3.921, 10.44], [10.645, 2.277, 4.24], [4.577, 0.924, 1.782]], "Si": [[0.832, 11.229, 2.184], [5.735, 6.604, 11.493], [5.279, 6.148, 4.605], [11.608, 4.85, 0.556], [2.11, 7.116, 11.945], [1.248, 0.09, 9.004], [8.892, 2.072, 4.391], [4.574, 3.656, 10.342], [8.689, 9.109, 1.788], [6.341, 5.112, 9.066], [9.8, 11.448, 11.859], [1.766, 2.706, 9.579], [4.301, 5.527, 1.724], [8.032, 1.262, 1.327], [6.557, 2.422, 5.822], [4.018, 4.475, 7.414], [5.549, 8.764, 0.958], [2.486, 4.791, 4.418], [2.006, 4.167, 12.009], [2.975, 9.743, 2.46], [6.773, 4.067, 0.269], [5.458, 6.963, 7.884], [9.26, 6.397, 0.495], [9.446, 2.997, 11.447], [0.859, 10.062, 9.806], [1.959, 2.286, 7.238], [6.769, 1.435, 11.16], [7.694, 7.897, 11.249], [4.75, 9.648, 10.836], [11.357, 3.908, 4.256], [9.185, 3.872, 2.115], [11.633, 8.75, 8.276], [1.125, 5.641, 2.171], [5.091, 11.649, 0.864], [1.677, 2.394, 2.57], [9.502, 1.023, 10.176], [9.623, 10.932, 2.665], [12.096, 11.066, 11.907], [10.04, 6.717, 3.459], [4.061, 11.066, 7.695], [6.79, 11.846, 8.915], [11.717, 0.914, 4.079], [1.997, 11.704, 6.806], [11.534, 10.714, 4.089], [8.305, 4.799, 4.899], [3.087, 9.38, 9.104], [1.709, 8.222, 7.445], [1.822, 1.11, 11.944], [7.202, 6.267, 2.249], [0.364, 10.016, 6.4], [11.2, 1.455, 1.122], [11.771, 1.491, 9.923], [4.433, 0.97, 3.502], [6.865, 9.629, 9.695], [2.543, 7.368, 3.532], [5.171, 2.043, 7.693], [2.714, 6.72, 5.875], [4.194, 0.586, 10.293], [3.73, 2.925, 4.935], [7.62, 10.709, 11.712], [6.35, 3.474, 3.093], [4.345, 2.371, 0.831], [1.517, 1.215, 5.241]]}}, "run_times": ["melt and quenches on learned NEPs in LAMMPS, and an anneal on PET-MAD-S 1.6, 6 runs (109 to 112 atoms): 2,780 to 6,064 s each on 4 vCPUs (AMD EPYC, Intel Xeon).", "r²SCAN+rVV10 relaxation in VASP, 5 runs (111 to 112 atoms): 785 to 1,729 s each on 16 vCPUs (AMD EPYC, Intel Xeon).", "r²SCAN response to a field in VASP, 2 runs (111 to 112 atoms): 937 to 3,113 s each on 16 vCPUs (AMD EPYC, Intel Xeon).", "r²SCAN response to a field in VASP (again, by damped steps, as the Born charges had missed their sum rule) (111 atoms): 5,376 s on 16 vCPUs (AMD EPYC).", "r²SCAN+rVV10 force constants in VASP, 2 runs (111 to 112 atoms): 782 to 1,341 s each on 16 vCPUs (AMD EPYC, Intel Xeon).", "r²SCAN+rVV10 elastic constants in VASP, 5 runs (111 to 112 atoms): 1,649 to 2,069 s each on 16 vCPUs (AMD EPYC).", "HSE06 levels in VASP, 4 runs (111 to 112 atoms): 130 to 164 s each on 16 vCPUs (AMD EPYC).", "r²SCAN optical spectrum in VASP, 4 runs (111 to 112 atoms): 666 to 824 s each on 16 vCPUs (AMD EPYC).", "r²SCAN response to a field in VASP, with no result, 2 runs: 57 to 137 s each on 16 vCPUs (AMD EPYC, Intel Xeon)."]}